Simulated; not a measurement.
{"formula": "Sr3Te2S", "space_group": "I4/mmm", "property": "self-trapping of a carrier as a small polaron", "of": {"carrier": "electron"}, "method": {"name": "r²SCAN+rVV10 supercell at one k-point, searched from several distortions in PBEsol, with the carrier's self-interaction avoided by taking its energy from an orbital of the distorted, neutral cell and its forces from a run with a twentieth of it", "program": "VASP 6.6.1, with our DFT code for the permittivities", "known_error": "In 34 cases in oxides and halides, of which only three were free holes, it agreed with measurement on whether a carrier traps itself."}, "notes": ["A starting distortion around a single atom was calculated for Sr, and for no other element.", "The values leave out spin–orbit coupling.", "The remaining notes are on the crystal's structure and ground state.", "The gap in r²SCAN+rVV10 is typically 20 to 30% too narrow, by our tests.", "With spin–orbit coupling a gap in r²SCAN+rVV10 is usually too narrow, so it needn't be nearer the real one than the gap without."], "structure": {"cell": {"a": 4.589, "c": 19.305}, "sites": [["Sr", "2a", 0, 0, 0], ["Sr", "4e", 0, 0, 0.3433], ["Te", "4e", 0, 0, 0.168], ["S", "2b", 0, 0, 0.5]], "relaxed_in": "r²SCAN+rVV10", "starting_structure": "a calculated one from the Alexandria database"}, "values": {"trapping_energy_eV": 0.0}, "ground_state": {"method": "r²SCAN+rVV10", "program": "our DFT code", "energy_above_hull_meV_per_atom": 64, "magnetic_order": "none"}, "notes_on_the_results": {"notes": ["The supercell has 54 atoms, and its images lie 13.7 Å apart. In that cell, at one mean-value k-point, away from Γ, VASP relaxed two starting distortions with PBEsol, in which none bound the electron, and then the likeliest of them with r²SCAN+rVV10. In r²SCAN+rVV10, at that k-point, the undistorted cell's lowest empty orbital is 82% on Sr and 14% on Te, counting only what lies within spheres about the atoms, which would miss much of it if it is s-like.", "No self-trapped electron was found. From the likeliest starting structure it spread too far to count as localised in both functionals, even when the forces that it exerts on the atoms were artificially increased. So the trapping energy is given as 0. A large polaron, wider than the cell, isn't ruled out."]}, "run_times": {"this_property": ["Our DFT code, r²SCAN single point, 2 runs (6 atoms): 5 s (75 k-points) and 7 s (243 k-points) on 4 vCPUs (AMD EPYC).", "Our DFT code, r²SCAN single point with band energies, 3 runs (6 atoms, 75 k-points): from 5 s (bands at 6 k-points) to 10 s (bands at 50 k-points) on 4 vCPUs (AMD EPYC), summing to 22 s.", "Our DFT code, r²SCAN DFPT Γ-point phonons, permittivity and Born charges with their ground state (6 atoms, 72 k-points, further k-points of its own for the field's response): 26 s on 16 vCPUs (Intel Xeon)."]}}